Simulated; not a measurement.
{"material": "amorphous Al₀.₆Hf₀.₄O₁.₂₄N₀.₃₁ on GaN", "family": "amorphous insulators on GaN and silicon carbide", "design": {"channel": "GaN", "host": "Al", "guest": "Hf", "share": 0.4, "nitrogen": 0.2}, "what": "one periodic stack of amorphous Al₀.₆Hf₀.₄O₁.₂₄N₀.₃₁ and GaN(0001), with two interfaces", "formula": "Al28Ga120Hf19H18N136O65", "method": "Quenched from the melt with the learned potential PET-MAD, and partly relaxed in r²SCAN with the channel's inner planes held. The barriers use this stack's line-up, HSE06 edges for the channel, and dielectric-dependent PBE0 edges for the vibrating glass. The channel is two mirrored halves, whose backs are capped with hydrogen and face each other across a gap.", "check_against_measurements": {"summary": "Barriers for holes were compared with 18 photoemission values from three groups, mostly of simple oxides on GaN. A change of insulator within one group's values was 0.63 eV off, against 1.03 eV for predicting no change, but among the metal oxides alone it was hardly better than predicting no change. Barriers for electrons failed the same check (1.6 eV off, no better than no change), and oxynitrides, the interface's own dipole and the other properties are unchecked.", "properties": {"barrier for holes": {"bar": "missed, with an error in a change of 0.63 eV, where 0.5 was allowed and predicting no change gives 1.03", "least_change_taken_as_resolved": "0.65 eV"}}, "failed": {"barrier for electrons": "an error in a change of 1.63 eV, against a bar of 0.50 and 1.60 for predicting no change"}}, "known_limit": "Against 12 measured cases on GaN and SiC, ten of this method's conduction edges were within about 0.8 eV, as often high as low. MgO's was about 3 eV too low, and that of an oxide of Al and Ti 1.5 eV too high. So a change in the barrier for electrons between insulators was no better than predicting none.", "caveats": ["By our own rule, a cell is partly crystallised if its cations' strongest Bragg peak is over half a perfect crystal's. Glassy ones have 0.15 to 0.4 of it, and some lie between.", "The hybrid's gaps of these glasses can miss those of real films by about 2 eV either way. Silica's is 9.9 eV against a measured 8.9 (Afanas'ev and Stesmans, 2000), and MgO's barriers on GaN are 2.3 eV for holes and 0.1 for electrons, against a measured 1.2 and 2.8 (Supardan and colleagues, 2019)."], "against_photoemission": "This very pair wasn't compared. In the check's Al₂O₃ on GaN, the insulator's conduction edge over the channel's valence edge is 0.13 eV above the median of 3 series of measurements (whose values span 0.8 eV), and the barrier for holes is within 0.1 eV of the median of 2 series of measurements (whose values span 0.8 eV). In the check's Al₀.₆₄Ti₀.₃₆O₁.₆₈ on GaN, the insulator's conduction edge over the channel's valence edge is 1.55 eV above one group's measured value, and the barrier for holes is 0.66 eV above one group's measured value. Nitrogen moves the valence edge, and this design may miss by another amount.", "quench_ps": 13.8, "partly_crystallised": false, "strongest_bragg_peak_of_the_cations": 0.174, "barriers_ev": {"electrons": 2.567, "holes": -0.214}, "r2scan_gap_at_one_k_point_ev": 0.893, "largest_force_left_ev_angstrom": 0.095, "structure_from_learned_potential": {"lattice_angstrom": [[9.567, 5.524, 0.0], [-9.567, 5.524, 0.0], [0.0, 0.0, 46.419]], "sites_fractional": [["Ga", 0.0017, 0.4993, 0.6026], ["Ga", 0.1603, 0.8316, 0.6051], ["Ga", 0.9972, 0.996, 0.6027], ["Ga", 0.1682, 0.334, 0.6039], ["Ga", 0.3356, 0.6677, 0.6047], ["Ga", 0.3331, 0.1646, 0.597], ["Ga", 0.5004, 0.5029, 0.6052], ["Ga", 0.6633, 0.8319, 0.603], ["Ga", 0.501, 0.0007, 0.6038], ["Ga", 0.6706, 0.3334, 0.6059], ["Ga", 0.8328, 0.6681, 0.6067], ["Ga", 0.8337, 0.1675, 0.6037], ["N", 0.1683, 0.6676, 0.5904], ["N", 0.3307, 0.9972, 0.5898], ["N", 0.1656, 0.1651, 0.5906], ["N", 0.3353, 0.5004, 0.5904], ["N", 0.4993, 0.834, 0.5897], ["N", 0.5021, 0.3345, 0.5923], ["N", 0.6666, 0.6661, 0.5908], ["N", 0.8315, 0.0006, 0.5903], ["N", 0.6678, 0.1685, 0.5909], ["N", 0.8327, 0.5002, 0.5912], ["N", 0.9969, 0.8313, 0.5897], ["N", 0.9999, 0.331, 0.5902], ["Ga", 0.1674, 0.667, 0.5485], ["Ga", 0.3326, 0.9973, 0.5475], ["Ga", 0.1649, 0.1665, 0.5475], ["Ga", 0.3341, 0.5008, 0.5485], ["Ga", 0.4997, 0.8329, 0.5481], ["Ga", 0.5025, 0.3357, 0.5482], ["Ga", 0.6676, 0.6669, 0.5487], ["Ga", 0.8326, 1.0, 0.5482], ["Ga", 0.6669, 0.1671, 0.5485], ["Ga", 0.8334, 0.5007, 0.5489], ["Ga", 0.9994, 0.8321, 0.5483], ["Ga", 0.9997, 0.3331, 0.5481], ["N", 0.0, 0.5, 0.5347], ["N", 0.1667, 0.8333, 0.5347], ["N", 0.0, 0.0, 0.5347], ["N", 0.1667, 0.3333, 0.5347], ["N", 0.3333, 0.6667, 0.5347], ["N", 0.3333, 0.1667, 0.5347], ["N", 0.5, 0.5, 0.5347], ["N", 0.6667, 0.8333, 0.5347], ["N", 0.5, 0.0, 0.5347], ["N", 0.6667, 0.3333, 0.5347], ["N", 0.8333, 0.6667, 0.5347], ["N", 0.8333, 0.1667, 0.5347], ["Ga", 0.0, 0.5, 0.4925], ["Ga", 0.1667, 0.8333, 0.4925], ["Ga", 0.0, 0.0, 0.4925], ["Ga", 0.1667, 0.3333, 0.4925], ["Ga", 0.3333, 0.6667, 0.4925], ["Ga", 0.3333, 0.1667, 0.4925], ["Ga", 0.5, 0.5, 0.4925], ["Ga", 0.6667, 0.8333, 0.4925], ["Ga", 0.5, 0.0, 0.4925], ["Ga", 0.6667, 0.3333, 0.4925], ["Ga", 0.8333, 0.6667, 0.4925], ["Ga", 0.8333, 0.1667, 0.4925], ["N", 0.1667, 0.6667, 0.4788], ["N", 0.3333, 1.0, 0.4788], ["N", 0.1667, 0.1667, 0.4788], ["N", 0.3333, 0.5, 0.4788], ["N", 0.5, 0.8333, 0.4788], ["N", 0.5, 0.3333, 0.4788], ["N", 0.6667, 0.6667, 0.4788], ["N", 0.8333, 1.0, 0.4788], ["N", 0.6667, 0.1667, 0.4788], ["N", 0.8333, 0.5, 0.4788], ["N", 0.0, 0.8333, 0.4788], ["N", 1.0, 0.3333, 0.4788], ["Ga", 0.1667, 0.6667, 0.4366], ["Ga", 0.3333, 1.0, 0.4366], ["Ga", 0.1667, 0.1667, 0.4366], ["Ga", 0.3333, 0.5, 0.4366], ["Ga", 0.5, 0.8333, 0.4366], ["Ga", 0.5, 0.3333, 0.4366], ["Ga", 0.6667, 0.6667, 0.4366], ["Ga", 0.8333, 1.0, 0.4366], ["Ga", 0.6667, 0.1667, 0.4366], ["Ga", 0.8333, 0.5, 0.4366], ["Ga", 0.0, 0.8333, 0.4366], ["Ga", 1.0, 0.3333, 0.4366], ["N", 0.0, 0.5, 0.4228], ["N", 0.1667, 0.8333, 0.4228], ["N", 0.0, 0.0, 0.4228], ["N", 0.1667, 0.3333, 0.4228], ["N", 0.3333, 0.6667, 0.4228], ["N", 0.3333, 0.1667, 0.4228], ["N", 0.5, 0.5, 0.4228], ["N", 0.6667, 0.8333, 0.4228], ["N", 0.5, 0.0, 0.4228], ["N", 0.6667, 0.3333, 0.4228], ["N", 0.8333, 0.6667, 0.4228], ["N", 0.8333, 0.1667, 0.4228], ["Ga", 0.0, 0.5, 0.3806], ["Ga", 0.1667, 0.8333, 0.3806], ["Ga", 0.0, 0.0, 0.3806], ["Ga", 0.1667, 0.3333, 0.3806], ["Ga", 0.3333, 0.6667, 0.3806], ["Ga", 0.3333, 0.1667, 0.3806], ["Ga", 0.5, 0.5, 0.3806], ["Ga", 0.6667, 0.8333, 0.3806], ["Ga", 0.5, 0.0, 0.3806], ["Ga", 0.6667, 0.3333, 0.3806], ["Ga", 0.8333, 0.6667, 0.3806], ["Ga", 0.8333, 0.1667, 0.3806], ["N", 0.1667, 0.6667, 0.3669], ["N", 0.3333, 1.0, 0.3669], ["N", 0.1667, 0.1667, 0.3669], ["N", 0.3333, 0.5, 0.3669], ["N", 0.5, 0.8333, 0.3669], ["N", 0.5, 0.3333, 0.3669], ["N", 0.6667, 0.6667, 0.3669], ["N", 0.8333, 1.0, 0.3669], ["N", 0.6667, 0.1667, 0.3669], ["N", 0.8333, 0.5, 0.3669], ["N", 0.0, 0.8333, 0.3669], ["N", 1.0, 0.3333, 0.3669], ["H", 0.3333, 1.0, 0.3449], ["H", 0.1667, 0.1667, 0.3449], ["H", 0.3333, 0.5, 0.3449], ["H", 0.5, 0.8333, 0.3449], ["H", 0.6667, 0.6667, 0.3449], ["H", 0.6667, 0.1667, 0.3449], ["H", 0.8333, 0.5, 0.3449], ["H", 0.0, 0.8333, 0.3449], ["H", 1.0, 0.3333, 0.3449], ["Ga", 0.0054, 0.512, 0.0001], ["Ga", 0.176, 0.8397, 0.9983], ["Ga", 0.0115, 0.0044, 0.9991], ["Ga", 0.1697, 0.3383, 0.9974], ["Ga", 0.3367, 0.6699, 0.0026], ["Ga", 0.3431, 0.1714, 0.0], ["Ga", 0.5047, 0.5094, 0.002], ["Ga", 0.6769, 0.8418, 0.001], ["Ga", 0.5097, 0.0083, 0.0036], ["Ga", 0.6764, 0.343, 0.9998], ["Ga", 0.8365, 0.6716, 0.9982], ["Ga", 0.8457, 0.1782, 0.0008], ["N", 0.1717, 0.6739, 0.0142], ["N", 0.3397, 0.0046, 0.0146], ["N", 0.1756, 0.1744, 0.0121], ["N", 0.3342, 0.5009, 0.0141], ["N", 0.5063, 0.8377, 0.0141], ["N", 0.5068, 0.3402, 0.0132], ["N", 0.6725, 0.674, 0.0144], ["N", 0.8466, 0.0102, 0.0135], ["N", 0.6775, 0.1768, 0.0147], ["N", 0.8377, 0.5076, 0.0143], ["N", 0.0064, 0.8364, 0.013], ["N", 0.0113, 0.3465, 0.0138], ["Ga", 0.1665, 0.6677, 0.0561], ["Ga", 0.3329, 0.9998, 0.0563], ["Ga", 0.1676, 0.168, 0.0552], ["Ga", 0.3325, 0.4989, 0.0562], ["Ga", 0.5011, 0.8336, 0.0565], ["Ga", 0.501, 0.3338, 0.0558], ["Ga", 0.6683, 0.6678, 0.0562], ["Ga", 0.8358, 0.0018, 0.0558], ["Ga", 0.669, 0.169, 0.0565], ["Ga", 0.8339, 0.5012, 0.056], ["Ga", 0.0006, 0.8333, 0.0552], ["Ga", 0.0024, 0.3358, 0.0558], ["N", 0.0, 0.5, 0.0697], ["N", 0.1667, 0.8333, 0.0697], ["N", 0.0, 0.0, 0.0697], ["N", 0.1667, 0.3333, 0.0697], ["N", 0.3333, 0.6667, 0.0697], ["N", 0.3333, 0.1667, 0.0697], ["N", 0.5, 0.5, 0.0697], ["N", 0.6667, 0.8333, 0.0697], ["N", 0.5, 0.0, 0.0697], ["N", 0.6667, 0.3333, 0.0697], ["N", 0.8333, 0.6667, 0.0697], ["N", 0.8333, 0.1667, 0.0697], ["Ga", 0.0, 0.5, 0.1119], ["Ga", 0.1667, 0.8333, 0.1119], ["Ga", 0.0, 0.0, 0.1119], ["Ga", 0.1667, 0.3333, 0.1119], ["Ga", 0.3333, 0.6667, 0.1119], ["Ga", 0.3333, 0.1667, 0.1119], ["Ga", 0.5, 0.5, 0.1119], ["Ga", 0.6667, 0.8333, 0.1119], ["Ga", 0.5, 0.0, 0.1119], ["Ga", 0.6667, 0.3333, 0.1119], ["Ga", 0.8333, 0.6667, 0.1119], ["Ga", 0.8333, 0.1667, 0.1119], ["N", 0.1667, 0.6667, 0.1257], ["N", 0.3333, 1.0, 0.1257], ["N", 0.1667, 0.1667, 0.1257], ["N", 0.3333, 0.5, 0.1257], ["N", 0.5, 0.8333, 0.1257], ["N", 0.5, 0.3333, 0.1257], ["N", 0.6667, 0.6667, 0.1257], ["N", 0.8333, 1.0, 0.1257], ["N", 0.6667, 0.1667, 0.1257], ["N", 0.8333, 0.5, 0.1257], ["N", 0.0, 0.8333, 0.1257], ["N", 1.0, 0.3333, 0.1257], ["Ga", 0.1667, 0.6667, 0.1679], ["Ga", 0.3333, 1.0, 0.1679], ["Ga", 0.1667, 0.1667, 0.1679], ["Ga", 0.3333, 0.5, 0.1679], ["Ga", 0.5, 0.8333, 0.1679], ["Ga", 0.5, 0.3333, 0.1679], ["Ga", 0.6667, 0.6667, 0.1679], ["Ga", 0.8333, 1.0, 0.1679], ["Ga", 0.6667, 0.1667, 0.1679], ["Ga", 0.8333, 0.5, 0.1679], ["Ga", 0.0, 0.8333, 0.1679], ["Ga", 1.0, 0.3333, 0.1679], ["N", 0.0, 0.5, 0.1816], ["N", 0.1667, 0.8333, 0.1816], ["N", 0.0, 0.0, 0.1816], ["N", 0.1667, 0.3333, 0.1816], ["N", 0.3333, 0.6667, 0.1816], ["N", 0.3333, 0.1667, 0.1816], ["N", 0.5, 0.5, 0.1816], ["N", 0.6667, 0.8333, 0.1816], ["N", 0.5, 0.0, 0.1816], ["N", 0.6667, 0.3333, 0.1816], ["N", 0.8333, 0.6667, 0.1816], ["N", 0.8333, 0.1667, 0.1816], ["Ga", 0.0, 0.5, 0.2238], ["Ga", 0.1667, 0.8333, 0.2238], ["Ga", 0.0, 0.0, 0.2238], ["Ga", 0.1667, 0.3333, 0.2238], ["Ga", 0.3333, 0.6667, 0.2238], ["Ga", 0.3333, 0.1667, 0.2238], ["Ga", 0.5, 0.5, 0.2238], ["Ga", 0.6667, 0.8333, 0.2238], ["Ga", 0.5, 0.0, 0.2238], ["Ga", 0.6667, 0.3333, 0.2238], ["Ga", 0.8333, 0.6667, 0.2238], ["Ga", 0.8333, 0.1667, 0.2238], ["N", 0.1667, 0.6667, 0.2376], ["N", 0.3333, 1.0, 0.2376], ["N", 0.1667, 0.1667, 0.2376], ["N", 0.3333, 0.5, 0.2376], ["N", 0.5, 0.8333, 0.2376], ["N", 0.5, 0.3333, 0.2376], ["N", 0.6667, 0.6667, 0.2376], ["N", 0.8333, 1.0, 0.2376], ["N", 0.6667, 0.1667, 0.2376], ["N", 0.8333, 0.5, 0.2376], ["N", 0.0, 0.8333, 0.2376], ["N", 1.0, 0.3333, 0.2376], ["H", 0.3333, 1.0, 0.2596], ["H", 0.1667, 0.1667, 0.2596], ["H", 0.3333, 0.5, 0.2596], ["H", 0.5, 0.8333, 0.2596], ["H", 0.6667, 0.6667, 0.2596], ["H", 0.6667, 0.1667, 0.2596], ["H", 0.8333, 0.5, 0.2596], ["H", 0.0, 0.8333, 0.2596], ["H", 1.0, 0.3333, 0.2596], ["O", 0.0406, 0.5929, 0.7296], ["O", 0.6868, 0.1441, 0.8007], ["O", 0.9788, 0.8352, 0.8567], ["Hf", 0.0845, 0.261, 0.8437], ["O", 0.5798, 0.2434, 0.7627], ["O", 0.7253, 0.3161, 0.8603], ["O", 0.5894, 0.5672, 0.7981], ["O", 0.9652, 0.984, 0.642], ["N", 0.5193, 0.8033, 0.808], ["Hf", 0.3589, 0.4249, 0.881], ["N", 0.1897, 0.8401, 0.957], ["O", 0.0426, 0.0059, 0.9587], ["Al", 0.2455, 0.0102, 0.7699], ["Hf", 0.3259, 0.8441, 0.662], ["O", 0.4951, 0.527, 0.9618], ["O", 0.6637, 0.843, 0.6438], ["O", 0.9796, 0.7716, 0.6973], ["N", 0.8226, 0.6693, 0.9574], ["Al", 0.3245, 0.5156, 0.7352], ["Hf", 0.0954, 0.496, 0.8902], ["O", 0.5181, 0.3332, 0.7018], ["Al", 0.2214, 0.7416, 0.7233], ["N", 0.9765, 0.7894, 0.9105], ["O", 0.9641, 0.0303, 0.9057], ["O", 0.921, 0.443, 0.8112], ["O", 0.9898, 0.3626, 0.6919], ["O", 0.4663, 0.8489, 0.923], ["Al", 0.9349, 0.8456, 0.667], ["Hf", 0.4514, 0.5913, 0.8182], ["Hf", 0.638, 0.4668, 0.6739], ["O", 0.4588, 0.4827, 0.746], ["O", 0.7738, 0.5597, 0.8467], ["O", 0.355, 0.5725, 0.9092], ["O", 0.8524, 0.9255, 0.6884], ["Al", 0.87, 0.4676, 0.8445], ["Al", 0.5288, 0.1702, 0.9467], ["N", 0.6182, 0.9561, 0.8648], ["Al", 0.4828, 0.3094, 0.74], ["O", 0.2898, 0.5624, 0.7936], ["O", 0.3715, 0.8959, 0.7039], ["Al", 0.8559, 0.36, 0.9457], ["O", 0.323, 0.6505, 0.9627], ["O", 0.5321, 0.9542, 0.7534], ["Hf", 0.7828, 0.3757, 0.7772], ["O", 0.006, 0.486, 0.643], ["Al", 0.818, 0.9933, 0.6567], ["Hf", 0.7903, 0.2739, 0.675], ["O", 0.1814, 0.3513, 0.9555], ["Al", 0.6295, 0.5921, 0.7622], ["O", 0.3421, 0.5311, 0.6955], ["Al", 0.1999, 0.0069, 0.9418], ["O", 0.4831, 0.999, 0.6424], ["O", 0.3244, 0.6781, 0.7418], ["Hf", 0.858, 0.852, 0.933], ["Al", 0.3397, 0.5111, 0.9457], ["O", 0.1894, 0.836, 0.7515], ["Al", 0.4098, 0.2035, 0.8978], ["O", 0.7275, 0.5245, 0.8995], ["Al", 0.5476, 0.9618, 0.7161], ["Hf", 0.512, 0.6742, 0.67], ["N", 0.1443, 0.3221, 0.89], ["Al", 0.068, 0.7515, 0.7828], ["O", 0.5447, 0.0347, 0.9636], ["O", 0.979, 0.5284, 0.9598], ["O", 0.4429, 0.3697, 0.9167], ["Al", 0.0103, 0.2492, 0.7657], ["O", 0.3713, 0.9814, 0.7904], ["O", 0.8252, 0.1506, 0.6456], ["Hf", 0.005, 0.2136, 0.9242], ["Al", 0.6241, 0.9585, 0.9432], ["O", 0.3047, 0.3939, 0.8385], ["Al", 0.6485, 0.4201, 0.868], ["O", 0.122, 0.4782, 0.8472], ["O", 0.3217, 0.1654, 0.7511], ["O", 0.672, 0.1191, 0.6987], ["O", 0.1757, 0.3436, 0.6427], ["O", 0.3623, 0.1426, 0.96], ["Al", 0.5436, 0.0842, 0.7774], ["N", 0.0682, 0.9164, 0.7901], ["O", 0.877, 0.1792, 0.8537], ["Hf", 0.3648, 0.7815, 0.7821], ["O", 0.8189, 0.4803, 0.6928], ["Al", 0.7319, 0.8095, 0.7142], ["N", 0.8454, 0.9425, 0.8106], ["O", 0.5855, 0.8286, 0.7035], ["N", 0.2379, 0.0604, 0.9041], ["O", 0.0991, 0.0877, 0.8494], ["O", 0.6865, 0.477, 0.7468], ["Hf", 0.9932, 0.6383, 0.6659], ["Al", 0.0131, 0.4226, 0.7283], ["Hf", 0.1779, 0.482, 0.6679], ["O", 0.4942, 0.6211, 0.8619], ["O", 0.5192, 0.518, 0.6458], ["N", 0.7832, 0.7655, 0.7482], ["O", 0.9821, 0.576, 0.8716], ["Al", 0.0217, 0.6948, 0.9388], ["O", 0.6838, 0.7589, 0.9092], ["Al", 0.8951, 0.6763, 0.8775], ["O", 0.1774, 0.6634, 0.6865], ["Hf", 0.7311, 0.1544, 0.8823], ["Hf", 0.6963, 0.9854, 0.8227], ["N", 0.1465, 0.8249, 0.6456], ["Hf", 0.6442, 0.5008, 0.9385], ["Hf", 0.8715, 0.6298, 0.7305], ["O", 0.9063, 0.61, 0.7727], ["O", 0.8834, 0.2285, 0.9622], ["O", 0.7027, 0.8786, 0.962], ["Al", 0.9964, 0.9392, 0.8261], ["O", 0.9598, 0.0817, 0.7558], ["N", 0.8423, 0.6711, 0.6471], ["Al", 0.2957, 0.7647, 0.9396], ["O", 0.1469, 0.389, 0.7411], ["O", 0.7522, 0.066, 0.9189], ["Al", 0.0717, 0.9764, 0.8842], ["O", 0.4683, 0.3159, 0.8666], ["Hf", 0.543, 0.7815, 0.8893], ["Al", 0.904, 0.9258, 0.7739], ["O", 0.0655, 0.3129, 0.8014], ["N", 0.3482, 0.6714, 0.6458], ["O", 0.6796, 0.3337, 0.6467], ["N", 0.8863, 0.3143, 0.7541], ["N", 0.9194, 0.3389, 0.91], ["O", 0.1619, 0.6858, 0.8007], ["N", 0.6786, 0.3427, 0.9572], ["Al", 0.1142, 0.5015, 0.809], ["O", 0.5458, 0.1711, 0.9089], ["O", 0.1542, 0.6606, 0.9168], ["O", 0.6609, 0.643, 0.6946]]}, "structure_after_r2scan": {"lattice_angstrom": [[9.567, 5.524, 0.0], [-9.567, 5.524, 0.0], [0.0, 0.0, 46.419]], "sites_fractional": [["Ga", 0.9983, 0.4967, 0.6027], ["Ga", 0.1535, 0.8286, 0.6069], ["Ga", 0.994, 0.993, 0.6028], ["Ga", 0.1647, 0.3312, 0.6038], ["Ga", 0.3315, 0.6648, 0.6054], ["Ga", 0.3302, 0.1623, 0.5978], ["Ga", 0.4967, 0.5, 0.6052], ["Ga", 0.6594, 0.8281, 0.6034], ["Ga", 0.496, 0.9961, 0.6045], ["Ga", 0.6669, 0.3296, 0.606], ["Ga", 0.8291, 0.6634, 0.6073], ["Ga", 0.8301, 0.1629, 0.6046], ["N", 0.1649, 0.6665, 0.5909], ["N", 0.3263, 0.994, 0.5905], ["N", 0.1627, 0.1624, 0.5905], ["N", 0.3319, 0.4979, 0.5904], ["N", 0.4961, 0.8309, 0.5899], ["N", 0.4993, 0.332, 0.5921], ["N", 0.6634, 0.6632, 0.5909], ["N", 0.828, 0.9972, 0.5903], ["N", 0.6641, 0.164, 0.5913], ["N", 0.8291, 0.4961, 0.591], ["N", 0.9931, 0.8281, 0.5898], ["N", 0.9957, 0.3274, 0.5903], ["Ga", 0.1672, 0.6673, 0.5491], ["Ga", 0.3319, 0.9967, 0.5482], ["Ga", 0.1647, 0.1663, 0.5478], ["Ga", 0.3338, 0.5009, 0.5487], ["Ga", 0.4993, 0.8326, 0.5485], ["Ga", 0.5021, 0.3354, 0.5484], ["Ga", 0.6674, 0.6667, 0.549], ["Ga", 0.832, 0.9997, 0.5484], ["Ga", 0.6666, 0.1665, 0.549], ["Ga", 0.8329, 0.5004, 0.5491], ["Ga", 0.9992, 0.8315, 0.5486], ["Ga", 0.999, 0.3325, 0.5484], ["N", 0.0, 0.5, 0.5347], ["N", 0.1667, 0.8333, 0.5347], ["N", 0.0, 0.0, 0.5347], ["N", 0.1667, 0.3333, 0.5347], ["N", 0.3333, 0.6667, 0.5347], ["N", 0.3333, 0.1667, 0.5347], ["N", 0.5, 0.5, 0.5347], ["N", 0.6667, 0.8333, 0.5347], ["N", 0.5, 0.0, 0.5347], ["N", 0.6667, 0.3333, 0.5347], ["N", 0.8333, 0.6667, 0.5347], ["N", 0.8333, 0.1667, 0.5347], ["Ga", 0.0, 0.5, 0.4925], ["Ga", 0.1667, 0.8333, 0.4925], ["Ga", 0.0, 0.0, 0.4925], ["Ga", 0.1667, 0.3333, 0.4925], ["Ga", 0.3333, 0.6667, 0.4925], ["Ga", 0.3333, 0.1667, 0.4925], ["Ga", 0.5, 0.5, 0.4925], ["Ga", 0.6667, 0.8333, 0.4925], ["Ga", 0.5, 0.0, 0.4925], ["Ga", 0.6667, 0.3333, 0.4925], ["Ga", 0.8333, 0.6667, 0.4925], ["Ga", 0.8333, 0.1667, 0.4925], ["N", 0.1667, 0.6667, 0.4788], ["N", 0.3333, 1.0, 0.4788], ["N", 0.1667, 0.1667, 0.4788], ["N", 0.3333, 0.5, 0.4788], ["N", 0.5, 0.8333, 0.4788], ["N", 0.5, 0.3333, 0.4788], ["N", 0.6667, 0.6667, 0.4788], ["N", 0.8333, 1.0, 0.4788], ["N", 0.6667, 0.1667, 0.4788], ["N", 0.8333, 0.5, 0.4788], ["N", 0.0, 0.8333, 0.4788], ["N", 1.0, 0.3333, 0.4788], ["Ga", 0.1667, 0.6667, 0.4366], ["Ga", 0.3333, 1.0, 0.4366], ["Ga", 0.1667, 0.1667, 0.4366], ["Ga", 0.3333, 0.5, 0.4366], ["Ga", 0.5, 0.8333, 0.4366], ["Ga", 0.5, 0.3333, 0.4366], ["Ga", 0.6667, 0.6667, 0.4366], ["Ga", 0.8333, 1.0, 0.4366], ["Ga", 0.6667, 0.1667, 0.4366], ["Ga", 0.8333, 0.5, 0.4366], ["Ga", 0.0, 0.8333, 0.4366], ["Ga", 1.0, 0.3333, 0.4366], ["N", 0.0, 0.5, 0.4228], ["N", 0.1667, 0.8333, 0.4228], ["N", 0.0, 0.0, 0.4228], ["N", 0.1667, 0.3333, 0.4228], ["N", 0.3333, 0.6667, 0.4228], ["N", 0.3333, 0.1667, 0.4228], ["N", 0.5, 0.5, 0.4228], ["N", 0.6667, 0.8333, 0.4228], ["N", 0.5, 0.0, 0.4228], ["N", 0.6667, 0.3333, 0.4228], ["N", 0.8333, 0.6667, 0.4228], ["N", 0.8333, 0.1667, 0.4228], ["Ga", 0.0, 0.5, 0.3806], ["Ga", 0.1667, 0.8333, 0.3806], ["Ga", 0.0, 0.0, 0.3806], ["Ga", 0.1667, 0.3333, 0.3806], ["Ga", 0.3333, 0.6667, 0.3806], ["Ga", 0.3333, 0.1667, 0.3806], ["Ga", 0.5, 0.5, 0.3806], ["Ga", 0.6667, 0.8333, 0.3806], ["Ga", 0.5, 0.0, 0.3806], ["Ga", 0.6667, 0.3333, 0.3806], ["Ga", 0.8333, 0.6667, 0.3806], ["Ga", 0.8333, 0.1667, 0.3806], ["N", 0.1667, 0.6667, 0.3669], ["N", 0.3333, 1.0, 0.3669], ["N", 0.1667, 0.1667, 0.3669], ["N", 0.3333, 0.5, 0.3669], ["N", 0.5, 0.8333, 0.3669], ["N", 0.5, 0.3333, 0.3669], ["N", 0.6667, 0.6667, 0.3669], ["N", 0.8333, 1.0, 0.3669], ["N", 0.6667, 0.1667, 0.3669], ["N", 0.8333, 0.5, 0.3669], ["N", 0.0, 0.8333, 0.3669], ["N", 1.0, 0.3333, 0.3669], ["H", 0.3333, 1.0, 0.3449], ["H", 0.1667, 0.1667, 0.3449], ["H", 0.3333, 0.5, 0.3449], ["H", 0.5, 0.8333, 0.3449], ["H", 0.6667, 0.6667, 0.3449], ["H", 0.6667, 0.1667, 0.3449], ["H", 0.8333, 0.5, 0.3449], ["H", 0.0, 0.8333, 0.3449], ["H", 1.0, 0.3333, 0.3449], ["Ga", 0.0019, 0.5075, 0.9999], ["Ga", 0.1719, 0.8355, 0.9981], ["Ga", 0.0076, 0.0007, 0.9988], ["Ga", 0.1662, 0.3345, 0.9975], ["Ga", 0.333, 0.6663, 0.0024], ["Ga", 0.3398, 0.1678, 0.9998], ["Ga", 0.5012, 0.5062, 0.0015], ["Ga", 0.6735, 0.8382, 0.0011], ["Ga", 0.5066, 0.0046, 0.0033], ["Ga", 0.6734, 0.3397, 0.9993], ["Ga", 0.8327, 0.6672, 0.9977], ["Ga", 0.842, 0.1744, 0.0008], ["N", 0.1683, 0.6702, 0.0142], ["N", 0.337, 0.0013, 0.0145], ["N", 0.1725, 0.1707, 0.0121], ["N", 0.3316, 0.4982, 0.0142], ["N", 0.5031, 0.8344, 0.0141], ["N", 0.5037, 0.3374, 0.013], ["N", 0.6692, 0.6705, 0.0143], ["N", 0.8434, 0.0069, 0.0136], ["N", 0.6741, 0.1735, 0.0147], ["N", 0.8349, 0.504, 0.0143], ["N", 0.003, 0.8333, 0.013], ["N", 0.0083, 0.343, 0.0139], ["Ga", 0.1659, 0.6672, 0.0559], ["Ga", 0.3326, 0.9994, 0.0561], ["Ga", 0.1672, 0.1675, 0.055], ["Ga", 0.3322, 0.4986, 0.056], ["Ga", 0.5006, 0.8332, 0.0563], ["Ga", 0.5007, 0.3335, 0.0555], ["Ga", 0.6679, 0.6672, 0.056], ["Ga", 0.8355, 0.0014, 0.0557], ["Ga", 0.6685, 0.1687, 0.0563], ["Ga", 0.8334, 0.5008, 0.0557], ["Ga", 0.0001, 0.8328, 0.055], ["Ga", 0.002, 0.3356, 0.0557], ["N", 0.0, 0.5, 0.0697], ["N", 0.1667, 0.8333, 0.0697], ["N", 0.0, 0.0, 0.0697], ["N", 0.1667, 0.3333, 0.0697], ["N", 0.3333, 0.6667, 0.0697], ["N", 0.3333, 0.1667, 0.0697], ["N", 0.5, 0.5, 0.0697], ["N", 0.6667, 0.8333, 0.0697], ["N", 0.5, 0.0, 0.0697], ["N", 0.6667, 0.3333, 0.0697], ["N", 0.8333, 0.6667, 0.0697], ["N", 0.8333, 0.1667, 0.0697], ["Ga", 0.0, 0.5, 0.1119], ["Ga", 0.1667, 0.8333, 0.1119], ["Ga", 0.0, 0.0, 0.1119], ["Ga", 0.1667, 0.3333, 0.1119], ["Ga", 0.3333, 0.6667, 0.1119], ["Ga", 0.3333, 0.1667, 0.1119], ["Ga", 0.5, 0.5, 0.1119], ["Ga", 0.6667, 0.8333, 0.1119], ["Ga", 0.5, 0.0, 0.1119], ["Ga", 0.6667, 0.3333, 0.1119], ["Ga", 0.8333, 0.6667, 0.1119], ["Ga", 0.8333, 0.1667, 0.1119], ["N", 0.1667, 0.6667, 0.1257], ["N", 0.3333, 1.0, 0.1257], ["N", 0.1667, 0.1667, 0.1257], ["N", 0.3333, 0.5, 0.1257], ["N", 0.5, 0.8333, 0.1257], ["N", 0.5, 0.3333, 0.1257], ["N", 0.6667, 0.6667, 0.1257], ["N", 0.8333, 1.0, 0.1257], ["N", 0.6667, 0.1667, 0.1257], ["N", 0.8333, 0.5, 0.1257], ["N", 0.0, 0.8333, 0.1257], ["N", 1.0, 0.3333, 0.1257], ["Ga", 0.1667, 0.6667, 0.1679], ["Ga", 0.3333, 1.0, 0.1679], ["Ga", 0.1667, 0.1667, 0.1679], ["Ga", 0.3333, 0.5, 0.1679], ["Ga", 0.5, 0.8333, 0.1679], ["Ga", 0.5, 0.3333, 0.1679], ["Ga", 0.6667, 0.6667, 0.1679], ["Ga", 0.8333, 1.0, 0.1679], ["Ga", 0.6667, 0.1667, 0.1679], ["Ga", 0.8333, 0.5, 0.1679], ["Ga", 0.0, 0.8333, 0.1679], ["Ga", 1.0, 0.3333, 0.1679], ["N", 0.0, 0.5, 0.1816], ["N", 0.1667, 0.8333, 0.1816], ["N", 0.0, 0.0, 0.1816], ["N", 0.1667, 0.3333, 0.1816], ["N", 0.3333, 0.6667, 0.1816], ["N", 0.3333, 0.1667, 0.1816], ["N", 0.5, 0.5, 0.1816], ["N", 0.6667, 0.8333, 0.1816], ["N", 0.5, 0.0, 0.1816], ["N", 0.6667, 0.3333, 0.1816], ["N", 0.8333, 0.6667, 0.1816], ["N", 0.8333, 0.1667, 0.1816], ["Ga", 0.0, 0.5, 0.2238], ["Ga", 0.1667, 0.8333, 0.2238], ["Ga", 0.0, 0.0, 0.2238], ["Ga", 0.1667, 0.3333, 0.2238], ["Ga", 0.3333, 0.6667, 0.2238], ["Ga", 0.3333, 0.1667, 0.2238], ["Ga", 0.5, 0.5, 0.2238], ["Ga", 0.6667, 0.8333, 0.2238], ["Ga", 0.5, 0.0, 0.2238], ["Ga", 0.6667, 0.3333, 0.2238], ["Ga", 0.8333, 0.6667, 0.2238], ["Ga", 0.8333, 0.1667, 0.2238], ["N", 0.1667, 0.6667, 0.2376], ["N", 0.3333, 1.0, 0.2376], ["N", 0.1667, 0.1667, 0.2376], ["N", 0.3333, 0.5, 0.2376], ["N", 0.5, 0.8333, 0.2376], ["N", 0.5, 0.3333, 0.2376], ["N", 0.6667, 0.6667, 0.2376], ["N", 0.8333, 1.0, 0.2376], ["N", 0.6667, 0.1667, 0.2376], ["N", 0.8333, 0.5, 0.2376], ["N", 0.0, 0.8333, 0.2376], ["N", 1.0, 0.3333, 0.2376], ["H", 0.3333, 1.0, 0.2596], ["H", 0.1667, 0.1667, 0.2596], ["H", 0.3333, 0.5, 0.2596], ["H", 0.5, 0.8333, 0.2596], ["H", 0.6667, 0.6667, 0.2596], ["H", 0.6667, 0.1667, 0.2596], ["H", 0.8333, 0.5, 0.2596], ["H", 0.0, 0.8333, 0.2596], ["H", 1.0, 0.3333, 0.2596], ["O", 0.0231, 0.5722, 0.7283], ["O", 0.6673, 0.1288, 0.8007], ["O", 0.9672, 0.8185, 0.8563], ["Hf", 0.0683, 0.2423, 0.8435], ["O", 0.559, 0.2242, 0.7625], ["O", 0.7138, 0.3011, 0.8608], ["O", 0.5711, 0.5491, 0.7978], ["O", 0.9598, 0.9752, 0.6417], ["N", 0.4993, 0.7861, 0.8091], ["Hf", 0.3462, 0.4073, 0.8808], ["N", 0.1806, 0.8317, 0.957], ["O", 0.0348, 0.9994, 0.9584], ["Al", 0.2242, 0.9898, 0.7694], ["Hf", 0.3104, 0.8356, 0.6632], ["O", 0.4866, 0.5186, 0.9614], ["O", 0.6553, 0.8328, 0.6439], ["O", 0.9653, 0.7532, 0.6983], ["N", 0.8169, 0.6591, 0.9571], ["Al", 0.3068, 0.4968, 0.7352], ["Hf", 0.0866, 0.4846, 0.8902], ["O", 0.4997, 0.3143, 0.7012], ["Al", 0.204, 0.7226, 0.7239], ["N", 0.9653, 0.7773, 0.91], ["O", 0.9535, 0.0156, 0.9049], ["O", 0.9041, 0.4211, 0.8111], ["O", 0.9738, 0.3492, 0.6911], ["O", 0.4565, 0.8366, 0.923], ["Al", 0.9449, 0.8393, 0.6663], ["Hf", 0.4353, 0.5741, 0.8185], ["Hf", 0.6202, 0.451, 0.6742], ["O", 0.4399, 0.4618, 0.7455], ["O", 0.7637, 0.5432, 0.846], ["O", 0.34, 0.5574, 0.909], ["O", 0.8482, 0.9092, 0.688], ["Al", 0.86, 0.4504, 0.8447], ["Al", 0.5222, 0.1614, 0.9465], ["N", 0.6056, 0.9394, 0.8653], ["Al", 0.4631, 0.2886, 0.7397], ["O", 0.2739, 0.545, 0.7938], ["O", 0.3574, 0.8799, 0.705], ["Al", 0.8499, 0.3511, 0.9455], ["O", 0.3141, 0.6426, 0.9628], ["O", 0.5146, 0.9359, 0.7543], ["Hf", 0.7641, 0.3508, 0.7777], ["O", 0.0016, 0.4816, 0.6425], ["Al", 0.8121, 0.9795, 0.6572], ["Hf", 0.771, 0.2552, 0.6757], ["O", 0.1751, 0.3439, 0.9561], ["Al", 0.6102, 0.5723, 0.7619], ["O", 0.3291, 0.5189, 0.6954], ["Al", 0.1927, 0.9993, 0.9416], ["O", 0.469, 0.9854, 0.6428], ["O", 0.3067, 0.6587, 0.742], ["Hf", 0.8479, 0.8429, 0.9321], ["Al", 0.3301, 0.5034, 0.9456], ["O", 0.1663, 0.8137, 0.7516], ["Al", 0.4002, 0.1881, 0.8972], ["O", 0.7173, 0.5129, 0.8988], ["Al", 0.5332, 0.9436, 0.7172], ["Hf", 0.5012, 0.6643, 0.6705], ["N", 0.1319, 0.3077, 0.8901], ["Al", 0.0494, 0.7326, 0.7841], ["O", 0.5398, 0.0266, 0.9635], ["O", 0.9726, 0.5193, 0.9601], ["O", 0.4365, 0.3559, 0.9164], ["Al", 0.9922, 0.2284, 0.7655], ["O", 0.3498, 0.962, 0.7904], ["O", 0.815, 0.1371, 0.6462], ["Hf", 0.9959, 0.1998, 0.9238], ["Al", 0.615, 0.9461, 0.9427], ["O", 0.2887, 0.377, 0.8389], ["Al", 0.6375, 0.4063, 0.8675], ["O", 0.1027, 0.4578, 0.847], ["O", 0.3012, 0.1427, 0.7499], ["O", 0.6549, 0.1013, 0.6994], ["O", 0.168, 0.3349, 0.6425], ["O", 0.356, 0.1339, 0.9602], ["Al", 0.5217, 0.0659, 0.7778], ["N", 0.0494, 0.8981, 0.7902], ["O", 0.8617, 0.162, 0.8534], ["Hf", 0.3463, 0.7625, 0.7828], ["O", 0.799, 0.4598, 0.6928], ["Al", 0.7254, 0.7951, 0.7138], ["N", 0.8284, 0.9253, 0.8111], ["O", 0.5782, 0.8167, 0.704], ["N", 0.2278, 0.0481, 0.9039], ["O", 0.0849, 0.0711, 0.8494], ["O", 0.669, 0.4587, 0.7464], ["Hf", 0.9731, 0.6153, 0.6684], ["Al", 0.9956, 0.402, 0.7281], ["Hf", 0.1666, 0.4705, 0.6679], ["O", 0.4815, 0.6031, 0.8621], ["O", 0.508, 0.5086, 0.6455], ["N", 0.7669, 0.7458, 0.7483], ["O", 0.9709, 0.5617, 0.8718], ["Al", 0.0101, 0.6845, 0.9387], ["O", 0.6684, 0.7419, 0.9101], ["Al", 0.8835, 0.6614, 0.8771], ["O", 0.1654, 0.6518, 0.6863], ["Hf", 0.7188, 0.1385, 0.8824], ["Hf", 0.6799, 0.9689, 0.8227], ["N", 0.1311, 0.8235, 0.6478], ["Hf", 0.6352, 0.4921, 0.9376], ["Hf", 0.8555, 0.6123, 0.732], ["O", 0.891, 0.5888, 0.7732], ["O", 0.8765, 0.2205, 0.9625], ["O", 0.6944, 0.8682, 0.9621], ["Al", 0.9801, 0.9222, 0.8262], ["O", 0.9388, 0.0605, 0.7554], ["N", 0.8351, 0.6589, 0.6473], ["Al", 0.2852, 0.7552, 0.9392], ["O", 0.1293, 0.3681, 0.7404], ["O", 0.7458, 0.0537, 0.9192], ["Al", 0.0612, 0.9591, 0.8839], ["O", 0.4571, 0.3002, 0.8662], ["Hf", 0.5282, 0.7636, 0.8891], ["Al", 0.8854, 0.9066, 0.7743], ["O", 0.0501, 0.294, 0.8009], ["N", 0.3367, 0.6634, 0.6463], ["O", 0.6671, 0.3205, 0.6464], ["N", 0.8683, 0.2936, 0.7538], ["N", 0.9115, 0.3279, 0.9101], ["O", 0.1437, 0.6666, 0.8016], ["N", 0.6716, 0.3353, 0.957], ["Al", 0.097, 0.4817, 0.8089], ["O", 0.5361, 0.1561, 0.9089], ["O", 0.1433, 0.6501, 0.9169], ["O", 0.6454, 0.6268, 0.6945]]}, "definitions": "The barrier for holes is the channel's valence edge less the insulator's, and that for electrons is the insulator's conduction edge less the channel's. By our own rule, the glass's valence edge passes over one filled level for every 20 anions, which in oxides usually puts it 0.2 to 0.7 eV under the highest, and with nitrogen can put it further. Its conduction edge passes over up to as many empty levels that are spread over fewer than ten atoms.", "run_times": ["r²SCAN and HSE06 on the channel's crystal (4 atoms): 11 s on 16 vCPUs (Intel Xeon).", "melt, quench and vibrations of the glass with PET-MAD, 6 runs (115 atoms): 997 to 3,422 s each on 4 vCPUs (AMD EPYC, Intel Xeon).", "r²SCAN relaxation of the glass in the DFT code, 6 runs (115 atoms): 173 to 514 s each on 16 vCPUs (AMD EPYC, Intel Xeon).", "levels of the glass in the DFT code, once with HSE06 and twice with dielectric-dependent PBE0, 6 runs (115 atoms): 279 to 672 s each on 16 vCPUs (AMD EPYC, Intel Xeon).", "melt and quench of the insulator on the channel with PET-MAD, 10 runs (296 atoms): 812 to 3,243 s each on 16 vCPUs (AMD EPYC, Intel Xeon).", "r²SCAN relaxation of the stack in the DFT code, 10 runs (386 atoms): 370 to 688 s each on 16 vCPUs (AMD EPYC, Intel Xeon)."]}